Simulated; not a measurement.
{"formula": "C5H4O2S3", "space_group": "P2_1/c", "property": "refractive index and optical absorption", "method": {"name": "r²SCAN+rVV10 by independent particles, moved to HSE06's gap, without excitons, local fields, phonons or spin–orbit coupling", "program": "dft", "known_error": "In our tests on three crystals of molecules or rare-gas atoms the refractive index was 6 to 9% too high, partly because their relaxed cells are denser than the measured ones."}, "notes": ["Local fields, which are strong in a molecule or a molecular ion, would lower the index most along its bonds, and can halve the birefringence, though they hardly changed a carbonate's.", "The onsets rest on HSE06's gap, which is too narrow in such crystals, and leave out excitons, which lower a real edge and so take back much of that error, or reverse it. In our two tests, that gap lay 0.3 and 0.4 eV above the measured edge of absorption.", "Coordinates of k are in the reciprocal axes of the conventional cell."], "caution": "The crystal's structure or ground state is in some doubt; see the notes after the results.", "structure": {"cell": {"a": 5.447, "b": 13.156, "c": 10.831, "beta": 118.26}, "sites": [["C", "4e", 0.0737, 0.0508, 0.3688], ["C", "4e", 0.0844, 0.7024, 0.0339], ["C", "4e", 0.1051, 0.5588, 0.7117], ["C", "4e", 0.2033, 0.5602, 0.2187], ["C", "4e", 0.1946, 0.087, 0.8343], ["H", "4e", 0.1199, 0.501, 0.6431], ["H", "4e", 0.2248, 0.6256, 0.7137], ["H", "4e", 0.2068, 0.1458, 0.7661], ["H", "4e", 0.2977, 0.1132, 0.9425], ["O", "4e", 0.2377, 0.5197, 0.8537], ["O", "4e", 0.3528, 0.5007, 0.331], ["S", "4e", 0.1037, 0.703, 0.4372], ["S", "4e", 0.221, 0.1396, 0.5032], ["S", "4e", 0.3721, 0.6577, 0.181]], "relaxed_in": "r²SCAN+rVV10", "starting_structure": "a measured one from the Crystallography Open Database"}, "values": {"refractive_index_at_long_wavelengths": 2.02, "electronic_permittivity": 4.08, "refractive_index_at_589_nm": 2.21, "refractive_index_at_589_nm_by_polarisation": {"nearly perpendicular to the bc plane": 2.07, "at 7° from c": 2.23, "along b": 2.32}, "birefringence_at_long_wavelengths": 0.108, "birefringence_at_589_nm": 0.252, "abbe_number": null, "onset_of_direct_absorption_at_1_per_μm_eV": 2.57, "onset_above_band_gap_eV": 0.01, "onset_of_direct_absorption_at_10_per_μm_eV": 2.7, "direct_absorption_at_589_nm_per_μm": 0, "efficiency_of_an_ideal_solar_cell_0.5_μm_thick_by_direct_absorption_percent": 10.7}, "ground_state": {"method": "r²SCAN+rVV10", "program": "dft", "energy_above_hull_meV_per_atom": 347, "magnetic_order": "none"}, "notes_on_the_results": {"notes": ["Every transition is moved up by 0.68 eV, which makes the least direct gap 2.57 eV, as in HSE06. That is also its band gap.", "The transition across r²SCAN+rVV10's least direct gap, at the zone-boundary point k = (0.5, 0, 0), is weak: its Kane energy 2|p|²/m is 0.20 eV, as a mean over polarisations. That is summed over the 2 transitions within about 0.03 eV of the lowest. The first transition at that point whose mean Kane energy is 1 eV or more lies 2.27 eV higher.", "Some polarisation reaches 1 per μm at 2.57 eV, and at 2.79 eV all of them do, a spread of 0.21 eV. The first polarisation lies along c and the last nearly perpendicular to the bc plane, 82° apart.", "Up to 10 eV, the mean ε₂, smoothed by 0.1 eV, has 6 peaks, of which the lowest in energy and the most prominent are 4.9 at 2.9 eV, 4.0 at 5.1 eV, 4.7 at 7.3 eV and 2.4 at 8.2 eV.", "The mean index rises by 0.4381 from 656 to 486 nm, for an Abbe number of 2.8, which doesn't count, since the crystal absorbs at or near those wavelengths.", "Sunlight (AM1.5G) offers 5.4 mA/cm² above the band gap of 2.57 eV, of which a film 500 nm thick on a mirror, with no reflection at its front, absorbs 5.2. With only the radiative loss of a perfect absorber with that gap, a film's efficiency would be 10.7%.", "The remaining notes are on the crystal's structure and ground state.", "Its volume ends 5% smaller than in the measured structure from which it began. The calculation leaves out thermal and zero-point expansion.", "In our tests on crystals of molecules, so narrow a gap in r²SCAN+rVV10 was typically 25 to 40% narrower than HSE06's, which may itself be too narrow."]}, "run_times": {"this_property": ["HSE06 single point with band energies (56 atoms, 20 k-points, bands at 7 k-points): 74 s on 32 vCPUs (Intel Xeon).", "r²SCAN+rVV10 single point with independent-particle optics (56 atoms, 36 k-points, 18-point k-mesh for the optics, 261 bands, k·p interpolation between the k-points): 35 s on 16 vCPUs (AMD EPYC).", "r²SCAN+rVV10 single point with independent-particle optics (56 atoms, 36 k-points, 1 k-point for the optics, 76 empty bands): 37 s on 16 vCPUs (Intel Xeon).", "Together these used 59 vCPU-minutes."]}}